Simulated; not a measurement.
{"formula": "Na2PdO2", "space_group": "Immm", "property": "refractive index and optical absorption", "method": {"name": "r²SCAN by independent particles, moved to HSE06's gap, without excitons, local fields, phonons or spin–orbit coupling", "program": "dft", "known_error": "In our tests on 54 crystals with direct gaps over 1.2 eV, it missed the refractive index measured below the gap by 3% on average, while Abbe numbers were about a quarter too high, and absorption near the edge was often only half the measured."}, "notes": ["If this gap lies between the filled and the empty d levels of Pd, excitations within that shell can absorb light far below it.", "The onsets share the error of HSE06's gap. We have no test on such crystals, and in our tests on nine compounds of Pd, Pt or Ir without moments, none an oxide, fluoride or chloride, HSE06 missed the measured gap by 0.3 eV on average, either way.", "Coordinates of k are in the reciprocal axes of the conventional cell.", "The remaining notes are on the crystal's structure and ground state.", "In our tests on compounds of Rh, Ir, Pd, Pt or Au with oxygen or a halogen, the gap in r²SCAN was typically 30 to 50% narrower than HSE06's, which may itself be too wide."], "structure": {"cell": {"a": 3.071, "b": 4.549, "c": 9.63}, "sites": [["Na", "4i", 0, 0, 0.3201], ["Pd", "2a", 0, 0, 0], ["O", "4j", 0.5, 0, 0.14]], "relaxed_in": "r²SCAN", "starting_structure": "a calculated one, made by putting other elements into a structure from the Materials Project or the Crystallography Open Database and relaxing it with the learned potential PET-OMat"}, "values": {"refractive_index_at_long_wavelengths": 1.99, "electronic_permittivity": 3.98, "refractive_index_at_589_nm": 2.07, "refractive_index_at_589_nm_by_polarisation": {"along a": 2.2, "along b": 1.93, "along c": 2.06}, "birefringence_at_long_wavelengths": 0.244, "birefringence_at_589_nm": 0.268, "abbe_number": 18, "onset_of_direct_absorption_at_1_per_μm_eV": 3.81, "onset_above_band_gap_eV": 0.7, "onset_of_direct_absorption_at_10_per_μm_eV": 3.87, "direct_absorption_at_589_nm_per_μm": 0, "efficiency_of_an_ideal_solar_cell_0.5_μm_thick_by_direct_absorption_percent": 0.2}, "ground_state": {"method": "r²SCAN", "program": "dft", "energy_above_hull_meV_per_atom": 0, "magnetic_order": "none"}, "notes_on_the_results": {"notes": ["Every transition is moved up by 1.60 eV, which makes the least direct gap 3.76 eV, as in HSE06. The band gap in HSE06 is 3.11 eV, and without phonons nothing is absorbed between the two.", "The transition across r²SCAN's least direct gap, at a point near k = (0.37, 0, 1), is forbidden or nearly so: its Kane energy 2|p|²/m is under 0.01 eV. The first transition at that point whose mean Kane energy is 1 eV or more lies 2.33 eV higher.", "The polarisations' onsets lie close together: their spread, from where one reaches 1 per μm to where all do, is 0.01 eV.", "Up to 11 eV, the mean ε₂, smoothed by 0.1 eV, has peaks of 1.4 at 4.2 eV, 11 at 6.1 eV and 2.2 at 9.4 eV.", "Sunlight (AM1.5G) offers 1.3 mA/cm² above the band gap of 3.11 eV, of which a film 500 nm thick on a mirror, with no reflection at its front, absorbs 0.1 by direct transitions. With only the radiative loss of a perfect absorber with that gap, a film's efficiency would be 0.2%. With so indirect a gap a real film also absorbs with a phonon's help, as silicon does, and could be far more efficient."]}, "run_times": {"this_property": ["HSE06 single point with band energies (5 atoms, 135 k-points, bands at 9 k-points): 8 s on 16 vCPUs (AMD EPYC).", "r²SCAN single point with independent-particle optics (5 atoms, 243 k-points, 45 bands, k·p interpolation between the k-points): 19 s on 4 vCPUs (Intel Xeon).", "r²SCAN single point with independent-particle optics (5 atoms, 243 k-points, 1 k-point for the optics, 13 empty bands): 6 s on 4 vCPUs (AMD EPYC).", "Together these used 3.8 vCPU-minutes."]}}